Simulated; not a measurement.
{"formula": "Cs2TlAgBr6", "space_group": "Fm-3m", "property": "each d shell's own U and V, and the gap and moments with them", "method": {"name": "linear response for U and V in r²SCAN, starting from the crystal as relaxed in r²SCAN+rVV10", "program": "dft", "settings": {"element": "Ag"}, "run_in": "r²SCAN+U+V", "as_run": ["Linear response in the DFT code, in r²SCAN, gives this crystal no U. Ag has a full d shell, with every orbital at least 97% filled, and a full shell barely responds to a shift of its levels, so that a U from it would mean nothing."], "in_general": "U, the repulsion within a d shell, and V, that with the ligands' p shells, come from their occupations' response to shifted levels, self-consistently in r²SCAN, on the ground state's structure and magnetic order. A U belongs to its functional and orbitals, here the 2+ ions'. Gaps missed measured ones by 0.4 eV on average in chlorides, bromides and chalcogenides, and 1 in oxides. MnF₂'s is over 3 eV too narrow. The DFT code calculates the states, their responses and each U and V. Our own scripts take means, gaps and orbitals' shares from its outputs, and the middle of any V that it gives only as a range."}, "values": {"mean_U_by_linear_response_in_r²SCAN_in_eV": null, "mean_V_to_the_ligands_by_linear_response_in_r²SCAN_in_eV": null, "band_gap_by_r²SCAN+U+V_in_eV": null, "band_gap_by_r²SCAN+U_with_its_own_U_and_no_V_in_eV": null, "largest_moment_of_an_atom_by_r²SCAN+U+V_in_μB": null}, "structure": {"cell": {"a": 11.046}, "sites": [["Cs", "8c", 0.25, 0.25, 0.25], ["Tl", "4a", 0, 0, 0], ["Ag", "4b", 0.5, 0.5, 0.5], ["Br", "24e", 0.2521, 0, 0]], "relaxed_in": "r²SCAN+rVV10", "starting_structure": "a calculated one from the Materials Project"}, "notes_on_the_results": {"notes": ["Linear response in the DFT code, in r²SCAN, gives this crystal no U. Ag has a full d shell, with every orbital at least 97% filled, and a full shell barely responds to a shift of its levels, so that a U from it would mean nothing."]}, "run_times": {"this_calculation": ["r²SCAN+U+V ground state (10 atoms, 3×3×3 k-mesh): 3 s on 16 vCPUs (AMD EPYC)."]}}